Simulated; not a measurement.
{"formula": "MnNbS4", "space_group": "P2/m", "property": "magnetocrystalline anisotropy and orbital moments", "method": {"name": "r²SCAN with spin–orbit coupling, in the projected form, by second variation, summed by tetrahedra", "program": "dft", "known_error": "On 20 ferromagnetic metals in our tests, given their measured structures and orders, it had the measured easy direction for 16 and the anisotropy constant within a factor of two for 10, but another order can reverse its sign. r²SCAN has no unique form for spins that can tilt. On 60 random magnets with small cells, in the DFT code but with smearing, older PAW data and coarser k-meshes, the spin–orbit part in its multicollinear form, which we trust less, differed from the projected form's by a median of 21%, and had the other sign for 6. In the projected form, second variation came within 10% of self-consistent runs for 56 of the 58 of those that had both."}, "notes": ["The anisotropy is for 0 K, and includes the dipolar energy. We haven't tested the orbital moments against measurements.", "An element's sites are numbered as they come in the structure.", "The remaining notes are on the crystal's structure and ground state.", "Without a U, r²SCAN+rVV10 can turn an insulating sulfide or selenide with moments into a metal, as r²SCAN did GaV₄S₈ in our tests, though most such metals had no gap in HSE06 either.", "r²SCAN+rVV10 can give a metal moments that are too large, or that the real one lacks, and can choose the wrong order."], "caution": "Some of these results are doubtful; see the notes after them.", "values": {"anisotropy_constant_MJ_per_m3": 0.0064, "anisotropy_energy_meV_per_magnetic_atom": 0.0048, "hard_axis": "[−0.47 0 1]", "direction_is_clear_of_the_k_point_error": false, "spin_magnetisation_T": 0.37, "orbital_moments_μB": {"spins along [1 0 0.64]": {"Nb": -0.007}, "spins along b": {"Nb": -0.01}}}, "structure": {"cell": {"a": 5.923, "b": 3.436, "c": 6.152, "beta": 107.84}, "sites": [["Mn", "1a", 0, 0, 0], ["Nb", "1e", 0.5, 0.5, 0], ["S", "2m", 0.2433, 0, 0.756], ["S", "2n", 0.2391, 0.5, 0.2367]], "relaxed_in": "r²SCAN+rVV10", "starting_structure": "a calculated one from the Alexandria database"}, "ground_state": {"method": "r²SCAN+rVV10", "program": "dft", "energy_above_hull_meV_per_atom": 81, "magnetic_order": "ferromagnetic"}, "notes_on_the_results": {"notes": ["Spin–orbit coupling is added to the collinear state by second variation. In r²SCAN the spin moments within atomic spheres are Mn 3.39, Nb 0.22, S1 −0.04, S2 −0.05 μB.", "The easiest direction comes out as [1 0 0.64]. Spins along b cost 0.0048 meV per magnetic atom more, and along [−0.47 0 1], the hardest, 0.1720. The barrier between the first two is K = 0.0064 MJ/m³, to within about 0.0071 from the k-points and how they are summed. K is too near its error, so which direction is easier isn't settled.", "In meV per magnetic atom, the energy along b less that along [1 0 0.64] is made of +0.043 from spin–orbit coupling in second variation with smearing, +0.001 from removing the smearing and −0.039 from the dipolar fields between the atoms (without a sample's shape). Half the change in each element's spin–orbit energy is Mn +0.036, Nb +0.010, S −0.003. That splits what two elements cause together equally between them, and would add up to the first part if second order were exact.", "Orbital moments are means over a site's atoms, projected on orthogonalised (Löwdin) atomic orbitals, in second variation, and positive where parallel to the atom's spin.", "The anisotropy field 2|K|/M would be 0.044 T and the hardness 0.24, but no field, magnetic hardness or energy product is given as a value, since K's sign isn't settled.", "The dipolar part is summed over the spin density of the run without spin–orbit coupling. It leaves out each atom's field on itself, taking an atom to be all the points that lie nearest to it. With touching spheres as the atoms, it would be −0.038 meV per magnetic atom, in place of −0.039.", "In its projected form, r²SCAN sees the spin density only along the direction that is being tested, so a tilt of the spins away from that direction has no exchange field.", "The finest k-mesh has 3,024 points. The directions' energies are summed on it by tetrahedra, which have no smearing but converge more slowly with the k-mesh. The density, the spin and orbital moments and the elements' shares have a Gaussian smearing of 0.1 eV. The PAW data and the cutoff, of 528 eV, are the defaults of the DFT code."]}, "run_times": {"this_property": ["r²SCAN single point (6 atoms, 378 k-points, spin-polarised): 25 s on 4 vCPUs (Intel Xeon).", "NumPy and SciPy, dipolar sum over the spin density: 3 s on 4 vCPUs (Intel Xeon).", "r²SCAN single point with force-theorem magnetic anisotropy, continued from the converged state (6 atoms, 378 k-points, 3,024-point k-mesh for the non-self-consistent bands, spin-polarised): 3.6 min on 4 vCPUs (Intel Xeon).", "Together these used 16 vCPU-minutes."]}}